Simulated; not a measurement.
{"formula": "Ag3F4", "space_group": "I-42d", "property": "infrared spectrum", "method": {"name": "r²SCAN, from the harmonic vibrations at Γ and the Born charges, with those charges from Berry phases, and with the electronic permittivity in HSE06", "program": "dft", "known_error": "In our tests of r²SCAN on 200 measured infrared and Raman lines of 41 crystals, half of the frequencies were within 1.6% and nine in ten within 7%, soft ones worst, but no intensity was compared with a measurement; none of those tests was on a magnet."}, "notes": ["In our tests HSE06's electronic permittivity was 5% below the measured one in MnO, and 7 to 25% below PBEsol+U's in four oxides.", "By symmetry, the optical modes are 4A1 + 5B1, seen in Raman spectra alone; 5B2 + 10E, seen in both Raman and infrared spectra; and 5A2, seen in neither.", "Only a few kinds of bond are examined in naming a mode's motion, so it may also stretch others.", "The lines are at their harmonic, transverse frequencies. Stability away from Γ wasn't calculated. Intensities are areas, averaged over directions and for a mole of the formula as it's written. A relative one has the largest as 100, and is null where symmetry forbids the line. Brackets give the direction of the field that is absorbed. Only the main shares of the kinetic energy are given.", "The remaining notes are on the crystal's structure and ground state.", "r²SCAN can choose the wrong magnetic order, or give one to a crystal that really has none."], "caution": "The crystal's structure or ground state is in some doubt; see the notes after the results.", "values": {"infrared_active_lines": 15, "strongest_line_cm-1": 238, "its_intensity_km_per_mol": 423, "total_intensity_km_per_mol": 1198, "highest_polar_longitudinal_frequency_cm-1": 380, "lines": [{"frequency_cm-1": 42, "symmetry": "E (⊥ c)", "relative_intensity": 0, "raman_active": true, "kinetic_energy": "Ag 77%, F 23%"}, {"frequency_cm-1": 53, "symmetry": "B2 (∥ c)", "relative_intensity": 4, "raman_active": true, "kinetic_energy": "Ag 92%"}, {"frequency_cm-1": 57, "symmetry": "E (⊥ c)", "relative_intensity": 0, "raman_active": true, "kinetic_energy": "Ag 88%"}, {"frequency_cm-1": 60, "symmetry": "B1", "relative_intensity": null, "raman_active": true, "kinetic_energy": "Ag 100%"}, {"frequency_cm-1": 60, "symmetry": "A1", "relative_intensity": null, "raman_active": true, "kinetic_energy": "Ag 92%"}, {"frequency_cm-1": 62, "symmetry": "A2", "relative_intensity": null, "raman_active": false, "kinetic_energy": "Ag 88%"}, {"frequency_cm-1": 85, "symmetry": "B1", "relative_intensity": null, "raman_active": true, "kinetic_energy": "Ag 98%"}, {"frequency_cm-1": 89, "symmetry": "A2", "relative_intensity": null, "raman_active": false, "kinetic_energy": "Ag 66%, F 34%"}, {"frequency_cm-1": 91, "symmetry": "E (⊥ c)", "relative_intensity": 0, "raman_active": true, "kinetic_energy": "F 51%, Ag 49%"}, {"frequency_cm-1": 96, "symmetry": "B2 (∥ c)", "relative_intensity": 55, "raman_active": true, "kinetic_energy": "F 58%, Ag 42%"}, {"frequency_cm-1": 112, "symmetry": "E (⊥ c)", "relative_intensity": 0, "raman_active": true, "kinetic_energy": "Ag 63%, F 37%"}, {"frequency_cm-1": 121, "symmetry": "B2 (∥ c)", "relative_intensity": 5, "raman_active": true, "kinetic_energy": "F 51%, Ag 49%"}, {"frequency_cm-1": 128, "symmetry": "A2", "relative_intensity": null, "raman_active": false, "kinetic_energy": "F 80%, Ag 20%"}, {"frequency_cm-1": 142, "symmetry": "E (⊥ c)", "relative_intensity": 1, "raman_active": true, "kinetic_energy": "Ag 53%, F 47%"}, {"frequency_cm-1": 162, "symmetry": "E (⊥ c)", "relative_intensity": 12, "raman_active": true, "kinetic_energy": "F 78%, Ag 22%"}, {"frequency_cm-1": 176, "symmetry": "A1", "relative_intensity": null, "raman_active": true, "kinetic_energy": "F 92%", "motion": "stretches Ag–F"}, {"frequency_cm-1": 186, "symmetry": "B2 (∥ c)", "relative_intensity": 15, "raman_active": true, "kinetic_energy": "F 66%, Ag 34%", "motion": "stretches Ag–F"}, {"frequency_cm-1": 192, "symmetry": "A1", "relative_intensity": null, "raman_active": true, "kinetic_energy": "F 100%"}, {"frequency_cm-1": 193, "symmetry": "A2", "relative_intensity": null, "raman_active": false, "kinetic_energy": "F 75%, Ag 25%", "motion": "stretches Ag–F"}, {"frequency_cm-1": 203, "symmetry": "B1", "relative_intensity": null, "raman_active": true, "kinetic_energy": "F 100%"}, {"frequency_cm-1": 210, "symmetry": "E (⊥ c)", "relative_intensity": 0, "raman_active": true, "kinetic_energy": "F 85%", "motion": "stretches Ag–F"}, {"frequency_cm-1": 238, "symmetry": "E (⊥ c)", "relative_intensity": 100, "raman_active": true, "kinetic_energy": "F 91%", "motion": "stretches Ag–F"}, {"frequency_cm-1": 250, "symmetry": "B1", "relative_intensity": null, "raman_active": true, "kinetic_energy": "F 98%", "motion": "stretches Ag–F"}, {"frequency_cm-1": 294, "symmetry": "B2 (∥ c)", "relative_intensity": 6, "raman_active": true, "kinetic_energy": "F 98%", "motion": "stretches Ag–F"}, {"frequency_cm-1": 305, "symmetry": "B1", "relative_intensity": null, "raman_active": true, "kinetic_energy": "F 100%", "motion": "stretches Ag–F"}, {"frequency_cm-1": 311, "symmetry": "A1", "relative_intensity": null, "raman_active": true, "kinetic_energy": "F 100%", "motion": "stretches Ag–F"}, {"frequency_cm-1": 332, "symmetry": "E (⊥ c)", "relative_intensity": 9, "raman_active": true, "kinetic_energy": "F 78%, Ag 22%", "motion": "stretches Ag–F"}, {"frequency_cm-1": 337, "symmetry": "A2", "relative_intensity": null, "raman_active": false, "kinetic_energy": "F 99%", "motion": "stretches Ag–F"}, {"frequency_cm-1": 345, "symmetry": "E (⊥ c)", "relative_intensity": 76, "raman_active": true, "kinetic_energy": "F 78%, Ag 22%", "motion": "stretches Ag–F"}]}, "structure": {"cell": {"a": 6.901, "c": 7.927}, "sites": [["Ag", "4a", 0, 0, 0], ["Ag", "8d", 0.4206, 0.25, 0.125], ["F", "16e", 0.0574, 0.1974, 0.2948]], "relaxed_in": "r²SCAN", "starting_structure": "a guess, made by putting other elements into another crystal's structure, and relaxing or resizing it with learned potentials"}, "ground_state": {"method": "r²SCAN", "program": "dft", "energy_above_hull_meV_per_atom": 0, "magnetic_order": "ferromagnetic"}, "notes_on_the_results": {"notes": ["The Born charges, as means over directions and each element's atoms, are 1.52 for Ag and −1.14 for F. A line's dipole needn't follow from the mean Born charges, since their principal values run from 0.59 to 2.73 for Ag and from −1.61 to −0.75 for F.", "The remaining notes are on the crystal's structure and ground state.", "Learned potentials relaxed some other structures of this formula and put them higher, and DFT didn't calculate them, so one may still be lower.", "Without a U, the gap in r²SCAN of a compound with moments on an open d shell can be several times too narrow."]}, "run_times": {"this_property": ["r²SCAN finite-difference Γ-point phonons with their ground state (14 atoms, 192 k-points, spin-polarised): 7.3 min on 16 vCPUs (Intel Xeon).", "r²SCAN single point with Berry-phase polarisation (14 atoms, 6×6×6 k-mesh, spin-polarised): 46 s on 4 vCPUs (Intel Xeon).", "r²SCAN single point with Berry-phase polarisation, 11 runs (14 atoms, 6×6×6 k-mesh, spin-polarised): 28 to 85 s each on 16 vCPUs (Intel Xeon), summing to 10 min.", "HSE06 single point (14 atoms, 75 k-points, spin-polarised): 2.4 min on 16 vCPUs (Intel Xeon).", "HSE06 DFPT permittivity and Born charges with their ground state (14 atoms, 75 k-points, further k-points of its own for the field's response, spin-polarised): 8.5 min on 32 vCPUs (Intel Xeon).", "Together these used 9.8 vCPU-hours."]}}